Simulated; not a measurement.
{"formula": "CsRb2TiCl6", "space_group": "Pmmn", "property": "magnetic ordering temperature, exchange couplings and magnons", "method": {"name": "r²SCAN+U+rVV10 (U = 1.4 eV on Ti) fit to collinear orders' energies, with a classical Monte Carlo", "program": "The DFT code and UppASD 6.0.2", "known_error": "On oxides and fluorides with a U it was mostly too low, and came within a quarter of the measured ordering temperature for 7 of 9 in our first test but only 1 of 11 in a second, where it gave 0.1 to 2 times the measured one, and it was far too high for a ferromagnetic iodide."}, "notes": ["These values belong to the calculated collinear order, which may well not be the real one, and another order would have others.", "The couplings are from the energies of collinear orders, with the relaxed crystal held. 13 runs were made, in cells of up to 40 atoms. The k-meshes have 8 to 16 points.", "The model leaves out anisotropy, which can hold a collinear order against a small gain.", "The Curie–Weiss temperature is much rougher than an ordering temperature, and can have the wrong sign where couplings compete.", "A coupling's neighbours are the number of such pairs that an atom of its first site has, on average.", "With the same couplings, quantum spins S would have mean-field and Curie–Weiss temperatures (S + 1)/S times as large as these classical ones.", "With a U the couplings and magnons may still be too strong. Classical spins order too low, which can hide that in the temperature.", "The remaining notes are on the crystal's structure and ground state.", "In our tests on five chlorides and bromides, the gap in r²SCAN with a U was up to 1.5 eV too narrow.", "r²SCAN+U+rVV10 can choose the wrong magnetic order, or give one to a crystal that really has none.", "A U can give moments to a compound with one d electron that really has none, as it does the metal SrVO₃, and VO₂, whose ions really pair."], "caution": "Some of these results are doubtful; see the notes after them.", "values": {"curie_temperature_K": null, "mean_field_temperature_K": null, "curie_weiss_temperature_K": -0.53, "model_keeps_the_order": false, "magnon_bandwidth_meV": null, "mean_spins_with_what_they_induce_μB": {"Ti": 1.0}, "chief_couplings": [{"pair": "Ti–Ti", "distance_Å": 7.07, "neighbours": 2, "J_meV": -0.03}, {"pair": "Ti–Ti", "distance_Å": 7.26, "neighbours": 4, "J_meV": -0.02}]}, "structure": {"origin_choice": 2, "cell": {"a": 7.069, "b": 10.926, "c": 9.187}, "sites": [["Cs", "2a", 0.25, 0.25, 0.1663], ["Rb", "4e", 0.25, 0.0427, 0.6593], ["Ti", "2b", 0.25, 0.75, 0.3244], ["Cl", "4e", 0.25, 0.5254, 0.3193], ["Cl", "4f", 0.5032, 0.25, 0.8573], ["Cl", "4f", 0.5162, 0.25, 0.4789]], "relaxed_in": "r²SCAN+U+rVV10 (U = 1.4 eV on Ti)", "starting_structure": "a calculated one from the Alexandria database"}, "ground_state": {"method": "r²SCAN+U+rVV10", "program": "dft", "energy_above_hull_meV_per_atom": 45, "magnetic_order": "ferromagnetic", "kind_of_order_is_decided_in_this_method": false}, "notes_on_the_results": {"notes": ["They are fitted to E = −Σ J e·e over pairs of unit vectors, so a positive J favours parallel spins. There are 4 couplings, out to 9.2 Å, which take in those of longer bonds. Of the couplings, 2 are too small to tell from none, and taken as none. The fit misses the energies by 0.00 meV per spin, where those energies span 0.11 meV per spin. One of the orders lies 0.10 meV per spin below the calculated order.", "All of one atom's couplings add up to: Ti −0.14 meV.", "Cooled in UppASD, the model ends in a spiral or canted state, 0.11 meV per spin below this order. In that state the Ti–Ti pairs at 7.07 Å that are parallel in this order have a mean cosine of −0.81, and the Ti–Ti pairs at 7.26 Å that are parallel in this order have a mean cosine of −0.31.", "In a classical Monte Carlo (UppASD) the cooled state orders at 0.08 K, against 0.28 K in mean field. Since that state isn't the collinear order that was calculated, neither of its temperatures is given as a value. In one direction its order has next to no stiffness, since its layers or chains are hardly coupled or since couplings cancel, and a lone layer or chain of such spins never quite orders. So the Monte Carlo's figure is only an estimate: the temperature at which the order spreads across the finite sample that was simulated, or across one of its layers. Whether and where the real crystal orders would depend on its anisotropy and on quantum fluctuations, which are left out.", "The remaining notes are on the crystal's structure and ground state.", "The magnetic order is undecided, since the lowest states are too close to rank with confidence. The spins lie 7.1 Å or more apart and hardly couple, so they would be paramagnetic at all but the lowest temperatures.", "The gap depends on the order: in r²SCAN+U+rVV10 and on the same k-points, another state, with opposed spins and no net moment, has a gap that is 0.09 eV wider."]}, "run_times": {"this_property": ["r²SCAN+U+rVV10 single point, 2 runs (20 atoms, 16 k-points, spin-polarised): 56 to 62 s each on 4 vCPUs (Intel Xeon).", "r²SCAN+U+rVV10 single point, 11 runs (40 atoms, 8 k-points, spin-polarised): 18 to 48 s each on 16 vCPUs (Intel Xeon), summing to 5.3 min.", "UppASD, classical Heisenberg Monte Carlo temperature scan with the model's ground state (2 spins and 6 couplings per cell, supercells of some thousands of spins): 37 s on 16 vCPUs (AMD EPYC).", "Together these used 1.7 vCPU-hours."]}}